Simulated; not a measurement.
{"formula": "BaMgPt2Sn", "space_group": "I-4m2", "property": "optical response and colour of a metal", "method": {"name": "r²SCAN", "program": "dft", "known_error": "In our tests on 21 metals, its reflectance near 633 nm missed the measured one by 4 percentage points in the median, but by 19 to 28 in copper, TiN and AuAl₂, and in an earlier test by 38 in VN."}, "notes": ["The spectrum is that of independent particles, without local fields or spin–orbit coupling. The free electrons' damping isn't calculated, but taken as 0.1 eV. The transitions between bands are smeared by 0.1 eV, and their lifetimes, which would smooth peaks and dips, are left out.", "A reflectance is a flat surface's at normal incidence, and the colour is that of its mirror reflection in daylight. They and ε are means over polarisations. The film is free-standing and has that mean ε, and the sunlight is AM1.5G. The sphere is far smaller than the wavelength, and a value for a range is a mean over photon energy. The dip is the lowest clear local minimum from 390 to 750 nm, and its place is only rough.", "The lowest plasmon is taken as the first energy at which ε₁ rises through zero with an ε₂ under 2, or under 5 if that zero is sharp. The strongest peak of energy loss can lie far higher. Over 8 eV ε₁ often grazes zero, so the plasmon can be many eV wide, and another zero could have counted. Its energy hasn't been tested against measurement."], "structure": {"cell": {"a": 4.469, "c": 11.712}, "sites": [["Ba", "2a", 0, 0, 0], ["Mg", "2c", 0, 0.5, 0.25], ["Pt", "4e", 0, 0, 0.3827], ["Sn", "2d", 0, 0.5, 0.75]], "relaxed_in": "r²SCAN", "starting_structure": "a calculated one from the Alexandria database"}, "values": {"unscreened_plasma_energy_of_free_electrons_eV": 4.72, "least_unscreened_plasma_energy_over_polarisations_eV": 3.86, "polarisation_of_plasmon_and_onset": "across c", "lowest_plasmon_eV": 11.36, "interband_onset_eV": null, "reflectance_percent": {"450 nm": 40, "550 nm": 48, "633 nm": 57, "650 nm": 58}, "permittivity_at_633_nm": {"ε1": -5.9, "ε2": 10}, "dip_in_reflectance": {"wavelength_nm": 480, "reflectance_percent": 38}, "interband_ε2": {"0.5 eV": 61, "0.75 eV": 41, "1 eV": 23, "1.25 eV": 25, "1.5 eV": 19, "2 eV": 9.9, "3 eV": 9.2, "5 eV": 4.5}, "plasmonic_quality_−ε1/ε2_at_633_nm": 0.56, "colour_CIELAB": {"L*": 75, "a*": 6, "b*": 10, "C*": 11}, "sunlight_absorbed_by_an_opaque_piece_percent": 40, "daylight_through_a_10_nm_film_percent": 44, "width_of_hyperbolic_range_eV": 0.0, "absorption_of_a_small_sphere_in_water_um2_per_um3": {"400 to 700 nm": 25, "700 to 1350 nm": 6.8}, "mean_interband_ε2_from_800_to_2500_nm": 31}, "ground_state": {"method": "r²SCAN", "program": "dft", "energy_above_hull_meV_per_atom": 95, "magnetic_order": "none"}, "notes_on_the_results": {"notes": ["The free electrons' plasma energy is 4.72 eV (5.1 across c and 3.9 along c). The plasmon is given for light polarised across c, where the crystal conducts best. That polarisation's ε₁ first rises through zero at 2.49 eV, but with an ε₂ of 7.6 that is too damped to count as a plasmon. The lowest zero that is sharp, or has little loss, is the plasmon at 11.36 eV.", "Up to 8 eV, the mean ε₂ of the transitions between bands has local peaks of 71 at 0.4 eV and 9.8 at 3.3 eV. For light polarised across c, the ε₂ of the transitions between bands is already over 1 at 0.3 eV, the lowest energy that is looked at, so no onset is given. A clear window, in which it stays under 1 just above the plasmon, is looked for only where the plasmon lies under 5 eV.", "At 633 nm, by axis, ε is −3.2 + 10i across c and −11 + 11i along c. Depending on the polarisation, it reflects 50% across c and 70% along c, a contrast of 20 points.", "Between 0.5 and 5 eV, a small sphere of it in water absorbs with its most prominent peak at 2.40 eV, where its cross-section for each volume is 30 μm² per μm³ and ε is −2.6 + 7.5i for the polarisation that absorbs most. By 5 eV that cross-section has risen further, to 87. The sphere's plasmon needs ε₁ near −3.5 and a small ε₂.", "From 7.07 eV to 8 eV, the highest that is looked at, ε₁ is negative for one polarisation and positive for another, and that is the widest of several such stretches. But to count as hyperbolic it has to be larger in size than ε₂ in both, and no such range is 0.05 eV wide. Within that stretch it comes nearest at 7.40 eV, where ε is −0.40 + 4.0i across c and 0.47 + 3.7i along c."]}, "run_times": {"this_property": ["r²SCAN single point with independent-particle optics (5 atoms, 512 k-points, 86 bands, k·p interpolation between the k-points): 44 s on 4 vCPUs (AMD EPYC)."]}}